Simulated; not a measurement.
{"formula": "Ba3W2O9", "space_group": "R-3c", "property": "surface energy and band edges", "of": {"face": "(0 1 -1 2)", "termination": "O, with BaO at 0.87 Å beneath it as cut"}, "method": {"name": "r²SCAN on a slab, with HSE06 for the band edges that are marked so", "program": "dft", "known_error": "In our tests on ten faces, ionisation energies were on average 0.4 eV off in HSE06 and 0.8 in r²SCAN, and up to 1.1 and 1.7 too low (MgO), and seven faces' affinities 0.3 and 0.4 eV off on average, and up to 0.9 and 1.2; the surface energy is untested."}, "notes": ["The cut parts a slightly buckled plane of atoms, and a face that ends in the whole plane can have very different values.", "The cut breaks 26.3 Ba–O (2.92 to 3.03 Å) bonds per nm², for the two new faces together.", "The slab is bare and stoichiometric. A learned potential (PET-OMat) chose its cut and starting positions, from which r²SCAN relaxed it, with its middle held. A reconstruction may have been missed.", "The values leave out spin–orbit coupling.", "The remaining notes are on the crystal's structure and ground state.", "In a wide-gap oxide of Ti, V, Nb, Ta, Mo or W, the gap in r²SCAN is typically 0 to 15% below the measured edge of absorption, by our tests."], "structure": {"cell": {"a": 10.159, "c": 13.996}, "sites": [["Ba", "18e", 0.3291, 0, 0.25], ["W", "12c", 0, 0, 0.145], ["O", "18e", 0.8549, 0, 0.25], ["O", "36f", -0.0014, 0.1604, 0.0896]], "relaxed_in": "r²SCAN", "starting_structure": "a measured one from the Crystallography Open Database", "slab": {"atoms": 84, "thickness_A": 16.4, "surface_cell": {"a": 7.49, "b": 10.16, "gamma": 90.0}}}, "values": {"surface_energy_J_per_m2": 0.45, "ionisation_energy_eV": 6.33, "electron_affinity_eV": 2.4, "ionisation_energy_hse06_eV": 7.11, "electron_affinity_hse06_eV": 2.08, "gap_at_face_eV": 3.93, "tensile_surface_stress_averaged_over_directions_N_per_m": 1.3, "outer_atoms_move_out_from_slab_middle_A": {"O": -0.02}}, "ground_state": {"method": "r²SCAN", "program": "dft", "energy_above_hull_meV_per_atom": 0, "magnetic_order": "none"}, "run_times": {"this_property": ["The learned potential PET-OMat, first guess at the structure, which DFT may not use (28 atoms): 14 s on 4 vCPUs (AMD EPYC).", "The learned potential PET-OMat, screening and relaxations of candidate slabs, 4 runs: from 2.6 min (at most 128 atoms, 1 face) to 7.2 min (at most 128 atoms, 11 faces) on 16 vCPUs, summing to 18 min.", "r²SCAN relaxation in a fixed cell, 6 runs (cell with vacuum): from 4.3 min (56 atoms, 9 k-points, 9 steps) to 14 min (112 atoms, 6 k-points, 6 steps) on 16 vCPUs, summing to 44 min.", "r²SCAN single point, 9 runs (cell with vacuum): from 28 s (56 atoms, 4 k-points) to 1.7 min (112 atoms, 6 k-points) on 16 vCPUs, summing to 8.3 min.", "r²SCAN single point, 3 runs (28 atoms): from 14 s (30 k-points) to 17 s (36 k-points) on 4 vCPUs, summing to 45 s.", "r²SCAN single point with band energies, 3 runs (cell with vacuum): from 2.5 min (84 atoms, 6 k-points, bands at 14 k-points) to 6.1 min (112 atoms, 6 k-points, bands at 17 k-points) on 16 vCPUs (AMD EPYC), summing to 12 min.", "r²SCAN single point with band energies (28 atoms, 3×3×3 k-mesh, bands at 1 k-point): 8 s on 4 vCPUs (AMD EPYC).", "HSE06 single point with band energies (28 atoms, 3×3×3 k-mesh, bands at 2 k-points): 1.8 min on 16 vCPUs (AMD EPYC).", "HSE06 single point, 2 runs (56 atoms, 4 k-points, cell with vacuum): 43 to 46 min each on 16 vCPUs (AMD EPYC).", "HSE06 single point (84 atoms, 4 k-points, cell with vacuum): 25 min on 32 vCPUs (AMD EPYC).", "Together these used 59 vCPU-hours.", "These runs were for 3 cuts of its faces together."]}}